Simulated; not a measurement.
{"formula": "Ba2EuCu3O7", "space_group": "Pmmm", "property": "Mössbauer parameters", "of": {"nucleus": "151Eu"}, "method": {"name": "r²SCAN", "program": "dft", "known_error": "In our tests its isomer shifts missed 26 measured ones by 1.3 mm/s on average, of a range of 14."}, "notes": ["The parameters are for atoms at rest. Velocities are for the γ ray of 21.54 keV. The coupling is eQVzz, for the ground level's tabulated quadrupole moment Q of +903 mb (Stone, IAEA, INDC(NDS)-0833, 2021).", "The isomer shift is against EuF₃, from the density at the nucleus by a straight line that is fitted to the measured shifts of 26 sites. It spreads the shifts of Eu(II) about half as widely again as they are measured. For Eu(III) it has held only in oxides and a fluoride. Beside Cl and Br, r²SCAN left that ion partly divalent, and its shift 4 mm/s too low. We haven't compared this nucleus's calculated couplings with measured ones.", "Spin–orbit coupling is left out, which can move the gradients at and beside Eu. In our tests it moved some heavy elements' by next to nothing, and Bi's in Bi₂Se₃ by over half.", "The gradients are those of the magnetic state, whose order, uneven filling of the orbitals or slight distortion can give a site a gradient or an asymmetry that the structure's symmetry forbids.", "In a metal, Eu that is really trivalent or of intermediate valence can come out too nearly divalent, with a shift that is several mm/s too low.", "The line was fitted to shifts from −13.6 to +0.8 mm/s, so one outside that range may be further off.", "The remaining notes are on the crystal's structure and ground state.", "r²SCAN puts Eu's filled 4f levels too high, which narrows the gap of a compound of divalent Eu or closes it, and its volume can be 5% too small. It also binds trivalent Eu too weakly, by about 0.6 eV for each Eu atom beyond its usual error, in our test against measurement. r²SCAN binds monovalent Cu in oxides too weakly against divalent Cu and the metal, by about 0.1 eV for each Cu atom in our test against measurement. So it makes Cu₂O unstable against CuO and Cu, though the real one is stable.", "Without a U, r²SCAN can turn an insulating oxide or halide with moments into a metal.", "r²SCAN can give a metal moments that are too large, or that the real one lacks, and can choose the wrong order."], "caution": "The crystal's structure or ground state is in some doubt; see the notes after the results.", "values": {"sites": {"Eu": {"isomer_shift_mm_per_s": 0.9, "quadrupole_coupling_mm_per_s": null}}}, "structure": {"cell": {"a": 3.841, "b": 3.882, "c": 11.678}, "sites": [["Ba", "2q", 0, 0, 0.319], ["Eu", "1a", 0, 0, 0], ["Cu", "1h", 0.5, 0.5, 0.5], ["Cu", "2t", 0.5, 0.5, 0.1484], ["O", "1d", 0.5, 0, 0.5], ["O", "2r", 0, 0.5, 0.1269], ["O", "2s", 0.5, 0, 0.1265], ["O", "2t", 0.5, 0.5, 0.3419]], "relaxed_in": "r²SCAN", "starting_structure": "a calculated one from the Materials Project"}, "ground_state": {"method": "r²SCAN", "program": "dft", "energy_above_hull_meV_per_atom": 1, "magnetic_order": "antiferromagnetic"}, "notes_on_the_results": {"notes": ["At Eu the calculation gives a quadrupole coupling eQVzz of −9.69 mm/s, from Vzz = −7.71 along c and η = 0.32, with Vzz in 10²¹ V/m².", "No quadrupole coupling is given as a value, since the f shell isn't half full, and this calculation can't be relied on for which of its orbitals are filled.", "No hyperfine field is given, since in our tests at Eu and Gd its contact part was 3 to 8 times the whole measured field.", "The remaining notes are on the crystal's structure and ground state.", "Its Eu has a moment of about 6 μB, which marks it as trivalent, or nearly so. The real trivalent ion has no moment in its ground state, since its orbital moment, which is left out here, cancels its spin. r²SCAN also puts its one empty majority-spin 4f level at or just above the Fermi level, which closes any real gap or makes it far too narrow."]}, "run_times": {"this_property": ["r²SCAN single point with electric field gradients, 2 runs (26 atoms, spin-polarised): 77 s (144 k-points) and 2.1 min (384 k-points) on 16 vCPUs (AMD EPYC)."]}}